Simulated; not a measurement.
{"formula": "Ca4SmO(BO3)3", "space_group": "Cm", "property": "shifts of the vibrations at Γ with pressure", "method": {"name": "harmonic modes at Γ, from force constants by perturbation theory in r²SCAN, in cells with 2% less and more volume, with the shape and atoms relaxed", "program": "Our DFT code, with our own scripts for the modes and their slopes", "known_error": "In our tests on 14 insulators without moments, half of 62 measured slopes, all under 10 cm⁻¹ per GPa, were met within 0.4, and nine in ten within 1.1."}, "notes": ["A Grüneisen parameter is −d ln ν/d ln V, and a slope is that times the frequency over the bulk modulus, both at zero pressure and 0 K.", "Under 50 cm⁻¹ neither a Grüneisen parameter nor a slope counts as a value, since a small error in the forces can change them much.", "In our tests, two codes' Grüneisen parameters differed by up to 0.15 for lines above 170 cm⁻¹, and mostly by up to 0.4 for those from 90 to 150, and none under 90 was compared. For a line near 90 cm⁻¹ that pressure softens fast, they were −5.9 and −4.4.", "Polar modes are taken at their transverse frequencies.", "The cell's angles change too, so the axes' changes needn't add up to the volume's.", "Wavevectors q are in the reciprocal axes of the conventional cell.", "Our tests of these vibrations against measurement had no crystal with a partly filled 4f shell in the core.", "The remaining notes are on the crystal's structure and ground state.", "Sm is calculated as trivalent, with its 4f electrons held in the core, so their moment and levels are left out. Its PAW file is pslibrary's, regenerated with an added f projector that was set by agreement with VASP.", "Sm's empty 4f level may really lie below the conduction band, and narrow the gap.", "The gap in r²SCAN is usually too narrow, unless a real 4f level lies inside it."], "caution": "Some of these results are doubtful; see the notes after them.", "structure": {"cell": {"a": 8.093, "b": 15.981, "c": 3.574, "beta": 101.35}, "sites": [["Ca", "4b", 0, 0.1129, 0], ["Ca", "4b", 0.1242, 0.3176, 0.331], ["Sm", "2a", 0.3578, 0, 0.6705], ["B", "2a", 0.7355, 0, 0.3736], ["B", "4b", 0.3106, 0.1944, 0.7558], ["O", "2a", 0.1822, 0, 0.0901], ["O", "2a", 0.5618, 0, 0.2762], ["O", "4b", 0.1543, 0.1708, 0.5578], ["O", "4b", 0.3215, 0.4252, 0.4222], ["O", "4b", 0.3273, 0.269, 0.9502], ["O", "4b", 0.4496, 0.1437, 0.7547]], "relaxed_in": "r²SCAN", "starting_structure": "a measured one from the Crystallography Open Database"}, "values": {"highest_mode_slope_cm-1_per_GPa": 5.2, "highest_mode_gruneisen_parameter": 0.41, "least_gruneisen_parameter_of_modes_from_50_cm-1": -0.1, "modes": [{"frequency_cm-1": 26, "symmetry": "A″", "allowed_in": "Raman and infrared", "gruneisen_parameter": null, "slope_cm-1_per_GPa": null, "kinetic_energy_and_motion": "O 50%, Ca 26%, Sm 23%"}, {"frequency_cm-1": 97, "symmetry": "A′", "allowed_in": "Raman and infrared", "gruneisen_parameter": 0.4, "slope_cm-1_per_GPa": 0.3, "kinetic_energy_and_motion": "Sm 53%, O 26%, Ca 17%"}, {"frequency_cm-1": 107, "symmetry": "A″", "allowed_in": "Raman and infrared", "gruneisen_parameter": 0.2, "slope_cm-1_per_GPa": 0.2, "kinetic_energy_and_motion": "Ca 61%, O 37%"}, {"frequency_cm-1": 110, "symmetry": "A′", "allowed_in": "Raman and infrared", "gruneisen_parameter": -0.1, "slope_cm-1_per_GPa": -0.1, "kinetic_energy_and_motion": "Ca 56%, O 35%"}, {"frequency_cm-1": 126, "symmetry": "A″", "allowed_in": "Raman and infrared", "gruneisen_parameter": 1.1, "slope_cm-1_per_GPa": 1.3, "kinetic_energy_and_motion": "O 54%, Ca 39%"}, {"frequency_cm-1": 128, "symmetry": "A′", "allowed_in": "Raman and infrared", "gruneisen_parameter": 0.1, "slope_cm-1_per_GPa": 0.1, "kinetic_energy_and_motion": "O 42%, Sm 26%, Ca 25%"}, {"frequency_cm-1": 140, "symmetry": "A″", "allowed_in": "Raman and infrared", "gruneisen_parameter": 1.2, "slope_cm-1_per_GPa": 1.6, "kinetic_energy_and_motion": "Ca 66%, O 30%"}, {"frequency_cm-1": 152, "symmetry": "A′", "allowed_in": "Raman and infrared", "gruneisen_parameter": 1.0, "slope_cm-1_per_GPa": 1.4, "kinetic_energy_and_motion": "Ca 58%, Sm 26%"}, {"frequency_cm-1": 163, "symmetry": "A″", "allowed_in": "Raman and infrared", "gruneisen_parameter": 1.1, "slope_cm-1_per_GPa": 1.7, "kinetic_energy_and_motion": "O 52%, Sm 24%, Ca 20%"}, {"frequency_cm-1": 173, "symmetry": "A′", "allowed_in": "Raman and infrared", "gruneisen_parameter": 0.48, "slope_cm-1_per_GPa": 0.8, "kinetic_energy_and_motion": "O 64%, Ca 32%"}, {"frequency_cm-1": 197, "symmetry": "A″", "allowed_in": "Raman and infrared", "gruneisen_parameter": 1.11, "slope_cm-1_per_GPa": 2.0, "kinetic_energy_and_motion": "Ca 62%, O 32%"}, {"frequency_cm-1": 209, "symmetry": "A″", "allowed_in": "Raman and infrared", "gruneisen_parameter": 0.91, "slope_cm-1_per_GPa": 1.8, "kinetic_energy_and_motion": "O 60%, Ca 29%"}, {"frequency_cm-1": 231, "symmetry": "A″", "allowed_in": "Raman and infrared", "gruneisen_parameter": 0.91, "slope_cm-1_per_GPa": 2.0, "kinetic_energy_and_motion": "O 62%, Ca 27%; shifts BO₃ groups"}, {"frequency_cm-1": 241, "symmetry": "A′", "allowed_in": "Raman and infrared", "gruneisen_parameter": 2.07, "slope_cm-1_per_GPa": 4.6, "kinetic_energy_and_motion": "O 59%, Ca 33%"}, {"frequency_cm-1": 242, "symmetry": "A′", "allowed_in": "Raman and infrared", "gruneisen_parameter": 2.56, "slope_cm-1_per_GPa": 5.8, "kinetic_energy_and_motion": "O 72%, Ca 18%"}, {"frequency_cm-1": 245, "symmetry": "A″", "allowed_in": "Raman and infrared", "gruneisen_parameter": 2.16, "slope_cm-1_per_GPa": 4.9, "kinetic_energy_and_motion": "O 53%, Ca 39%"}, {"frequency_cm-1": 251, "symmetry": "A′", "allowed_in": "Raman and infrared", "gruneisen_parameter": 2.59, "slope_cm-1_per_GPa": 6.1, "kinetic_energy_and_motion": "O 72%; shifts BO₃ groups"}, {"frequency_cm-1": 255, "symmetry": "A′", "allowed_in": "Raman and infrared", "gruneisen_parameter": 2.24, "slope_cm-1_per_GPa": 5.3, "kinetic_energy_and_motion": "O 54%, Ca 44%"}, {"frequency_cm-1": 268, "symmetry": "A″", "allowed_in": "Raman and infrared", "gruneisen_parameter": 2.27, "slope_cm-1_per_GPa": 5.7, "kinetic_energy_and_motion": "O 82%, Ca 17%; turns BO₃ groups"}, {"frequency_cm-1": 277, "symmetry": "A′", "allowed_in": "Raman and infrared", "gruneisen_parameter": 2.28, "slope_cm-1_per_GPa": 5.9, "kinetic_energy_and_motion": "Ca 58%, O 37%"}, {"frequency_cm-1": 288, "symmetry": "A″", "allowed_in": "Raman and infrared", "gruneisen_parameter": 2.37, "slope_cm-1_per_GPa": 6.4, "kinetic_energy_and_motion": "O 68%, Ca 28%"}, {"frequency_cm-1": 291, "symmetry": "A′", "allowed_in": "Raman and infrared", "gruneisen_parameter": 1.24, "slope_cm-1_per_GPa": 3.4, "kinetic_energy_and_motion": "Ca 55%, O 30%"}, {"frequency_cm-1": 295, "symmetry": "A″", "allowed_in": "Raman and infrared", "gruneisen_parameter": 1.84, "slope_cm-1_per_GPa": 5.1, "kinetic_energy_and_motion": "O 54%, Ca 37%"}, {"frequency_cm-1": 297, "symmetry": "A′", "allowed_in": "Raman and infrared", "gruneisen_parameter": 1.74, "slope_cm-1_per_GPa": 4.8, "kinetic_energy_and_motion": "O 63%, Ca 27%"}, {"frequency_cm-1": 299, "symmetry": "A″", "allowed_in": "Raman and infrared", "gruneisen_parameter": 1.69, "slope_cm-1_per_GPa": 4.7, "kinetic_energy_and_motion": "O 54%, Ca 37%"}, {"frequency_cm-1": 301, "symmetry": "A′", "allowed_in": "Raman and infrared", "gruneisen_parameter": 2.1, "slope_cm-1_per_GPa": 5.9, "kinetic_energy_and_motion": "O 67%, Ca 31%"}, {"frequency_cm-1": 310, "symmetry": "A″", "allowed_in": "Raman and infrared", "gruneisen_parameter": 1.83, "slope_cm-1_per_GPa": 5.3, "kinetic_energy_and_motion": "O 72%, Ca 23%; turns BO₃ groups"}, {"frequency_cm-1": 319, "symmetry": "A′", "allowed_in": "Raman and infrared", "gruneisen_parameter": 2.11, "slope_cm-1_per_GPa": 6.3, "kinetic_energy_and_motion": "O 57%, Ca 34%"}, {"frequency_cm-1": 328, "symmetry": "A″", "allowed_in": "Raman and infrared", "gruneisen_parameter": 2.11, "slope_cm-1_per_GPa": 6.5, "kinetic_energy_and_motion": "O 47%, Ca 47%"}, {"frequency_cm-1": 333, "symmetry": "A′", "allowed_in": "Raman and infrared", "gruneisen_parameter": 1.61, "slope_cm-1_per_GPa": 5.0, "kinetic_energy_and_motion": "O 67%, Ca 28%"}, {"frequency_cm-1": 383, "symmetry": "A″", "allowed_in": "Raman and infrared", "gruneisen_parameter": 1.74, "slope_cm-1_per_GPa": 6.2, "kinetic_energy_and_motion": "O 90%"}, {"frequency_cm-1": 397, "symmetry": "A′", "allowed_in": "Raman and infrared", "gruneisen_parameter": 1.47, "slope_cm-1_per_GPa": 5.4, "kinetic_energy_and_motion": "O 96%; stretches Sm–O"}, {"frequency_cm-1": 463, "symmetry": "A′", "allowed_in": "Raman and infrared", "gruneisen_parameter": 1.35, "slope_cm-1_per_GPa": 5.8, "kinetic_energy_and_motion": "O 94%; stretches Sm–O"}, {"frequency_cm-1": 589, "symmetry": "A″", "allowed_in": "Raman and infrared", "gruneisen_parameter": 0.33, "slope_cm-1_per_GPa": 1.8, "kinetic_energy_and_motion": "O 90%; bends BO₃ groups"}, {"frequency_cm-1": 596, "symmetry": "A″", "allowed_in": "Raman and infrared", "gruneisen_parameter": 0.41, "slope_cm-1_per_GPa": 2.3, "kinetic_energy_and_motion": "O 90%; bends BO₃ groups"}, {"frequency_cm-1": 599, "symmetry": "A′", "allowed_in": "Raman and infrared", "gruneisen_parameter": 0.26, "slope_cm-1_per_GPa": 1.5, "kinetic_energy_and_motion": "O 89%; bends BO₃ groups"}, {"frequency_cm-1": 608, "symmetry": "A′", "allowed_in": "Raman and infrared", "gruneisen_parameter": 0.55, "slope_cm-1_per_GPa": 3.1, "kinetic_energy_and_motion": "O 92%; bends BO₃ groups"}, {"frequency_cm-1": 618, "symmetry": "A″", "allowed_in": "Raman and infrared", "gruneisen_parameter": 0.52, "slope_cm-1_per_GPa": 3.0, "kinetic_energy_and_motion": "O 93%; bends BO₃ groups"}, {"frequency_cm-1": 628, "symmetry": "A′", "allowed_in": "Raman and infrared", "gruneisen_parameter": 0.38, "slope_cm-1_per_GPa": 2.2, "kinetic_energy_and_motion": "O 90%; bends BO₃ groups"}, {"frequency_cm-1": 737, "symmetry": "A′", "allowed_in": "Raman and infrared", "gruneisen_parameter": -0.1, "slope_cm-1_per_GPa": -0.7, "kinetic_energy_and_motion": "B 79%, O 21%; bends BO₃ groups"}, {"frequency_cm-1": 747, "symmetry": "A″", "allowed_in": "Raman and infrared", "gruneisen_parameter": -0.05, "slope_cm-1_per_GPa": -0.4, "kinetic_energy_and_motion": "B 80%, O 20%; bends BO₃ groups"}, {"frequency_cm-1": 749, "symmetry": "A′", "allowed_in": "Raman and infrared", "gruneisen_parameter": -0.02, "slope_cm-1_per_GPa": -0.1, "kinetic_energy_and_motion": "B 79%, O 21%; bends BO₃ groups"}, {"frequency_cm-1": 935, "symmetry": "A″", "allowed_in": "Raman and infrared", "gruneisen_parameter": 0.45, "slope_cm-1_per_GPa": 4.0, "kinetic_energy_and_motion": "O 99%; stretches B–O symmetrically"}, {"frequency_cm-1": 937, "symmetry": "A′", "allowed_in": "Raman and infrared", "gruneisen_parameter": 0.45, "slope_cm-1_per_GPa": 4.0, "kinetic_energy_and_motion": "O 99%; stretches B–O symmetrically"}, {"frequency_cm-1": 947, "symmetry": "A′", "allowed_in": "Raman and infrared", "gruneisen_parameter": 0.51, "slope_cm-1_per_GPa": 4.5, "kinetic_energy_and_motion": "O 100%; stretches B–O symmetrically"}, {"frequency_cm-1": 1228, "symmetry": "A′", "allowed_in": "Raman and infrared", "gruneisen_parameter": 0.57, "slope_cm-1_per_GPa": 6.6, "kinetic_energy_and_motion": "B 75%, O 25%; stretches B–O antisymmetrically"}, {"frequency_cm-1": 1254, "symmetry": "A″", "allowed_in": "Raman and infrared", "gruneisen_parameter": 0.46, "slope_cm-1_per_GPa": 5.3, "kinetic_energy_and_motion": "B 75%, O 25%; stretches B–O antisymmetrically"}, {"frequency_cm-1": 1266, "symmetry": "A′", "allowed_in": "Raman and infrared", "gruneisen_parameter": 0.52, "slope_cm-1_per_GPa": 6.1, "kinetic_energy_and_motion": "B 73%, O 27%; stretches B–O antisymmetrically"}, {"frequency_cm-1": 1286, "symmetry": "A″", "allowed_in": "Raman and infrared", "gruneisen_parameter": 0.51, "slope_cm-1_per_GPa": 6.1, "kinetic_energy_and_motion": "B 74%, O 25%; stretches B–O antisymmetrically"}, {"frequency_cm-1": 1308, "symmetry": "A′", "allowed_in": "Raman and infrared", "gruneisen_parameter": 0.54, "slope_cm-1_per_GPa": 6.5, "kinetic_energy_and_motion": "B 72%, O 28%; stretches B–O antisymmetrically"}, {"frequency_cm-1": 1349, "symmetry": "A″", "allowed_in": "Raman and infrared", "gruneisen_parameter": 0.41, "slope_cm-1_per_GPa": 5.2, "kinetic_energy_and_motion": "B 70%, O 29%; stretches B–O antisymmetrically"}], "bulk_modulus_GPa": 107, "percent_change_of_axes_for_1_percent_of_volume": {"a": 0.32, "b": 0.34, "c": 0.35}}, "ground_state": {"method": "r²SCAN", "program": "our DFT code", "energy_above_hull_meV_per_atom": 0, "magnetic_order_without_4f_moments": "none"}, "notes_on_the_results": {"notes": ["Its harmonic spectrum, by frozen waves, has a mode of 26i cm⁻¹ at q = (1/3, 1, 0), so the crystal may distort at 0 K, and all of this is for the undistorted structure."]}, "run_times": {"this_property": ["Our DFT code, r²SCAN relaxation in a fixed cell, 7 runs (18 atoms, 192 k-points): from 25 s (3 steps) to 87 s (5 steps) on 16 vCPUs, summing to 4.9 min.", "Our DFT code, r²SCAN DFPT Γ-point phonons with their ground state, 3 runs (18 atoms, 48 k-points): 8.5 to 17 min each on 16 vCPUs (Intel Xeon), summing to 39 min.", "Together these used 12 vCPU-hours."]}}